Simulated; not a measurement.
{"formula": "K2CuRhCl6", "space_group": "Fm-3m", "property": "refractive index and optical absorption", "method": {"name": "r²SCAN by independent particles, moved to HSE06's gap, without excitons, local fields, phonons or spin–orbit coupling", "program": "dft"}, "notes": ["The onsets share the error of HSE06's gap. In our tests on 13 compounds of Ru, Rh or Os without moments, to which it gave under 2.3 eV, HSE06's gap was always wider than the measured one, by 0.35 eV on average.", "The remaining notes are on the crystal's structure and ground state.", "r²SCAN binds monovalent Cu in halides too weakly against divalent Cu and the metal, by 0.3 to 0.5 eV for each Cu atom in our tests against measurement. So it makes the real CuCl, CuBr and CuI unstable, and halides with less Cu too stable.", "r²SCAN puts Cu's and Ag's filled d levels too high, so such a compound's gap is typically 1 to 2 eV too narrow, and can close."], "caution": "Some of these results are doubtful; see the notes after them.", "values": {"refractive_index_at_long_wavelengths": 2.44, "electronic_permittivity": 5.93, "refractive_index_at_589_nm": 3.07, "abbe_number": null, "onset_of_direct_absorption_at_1_per_μm_eV": 2.36, "onset_above_band_gap_eV": 0.9, "onset_of_direct_absorption_at_10_per_μm_eV": 2.43, "direct_absorption_at_589_nm_per_μm": 0, "efficiency_of_an_ideal_solar_cell_0.5_μm_thick_by_direct_absorption_percent": 8.9}, "structure": {"cell": {"a": 9.672}, "sites": [["K", "8c", 0.25, 0.25, 0.25], ["Cu", "4a", 0, 0, 0], ["Rh", "4b", 0.5, 0.5, 0.5], ["Cl", "24e", 0.2537, 0, 0]], "relaxed_in": "r²SCAN", "starting_structure": "a calculated one from the Alexandria database"}, "ground_state": {"method": "r²SCAN", "program": "dft", "energy_above_hull_meV_per_atom": 19, "magnetic_order": "none"}, "notes_on_the_results": {"notes": ["The shift to HSE06's gap, of 1.26 eV, is probably set by d or f levels. It would then be false for the other transitions, and this spectrum far from the real one.", "Every transition is moved up by 1.26 eV, which makes the least direct gap 2.06 eV, as in HSE06. The band gap in HSE06 is 1.46 eV, and without phonons nothing is absorbed between the two.", "The transition across r²SCAN's least direct gap, at X, is forbidden or nearly so: its Kane energy 2|p|²/m is under 0.01 eV. The first transition at that point whose mean Kane energy is 1 eV or more lies 1.69 eV higher.", "Direct absorption that is under 1 per μm, but can still matter in a thick piece, begins at the least direct gap of 2.06 eV.", "Up to 9 eV, the mean ε₂, smoothed by 0.1 eV, has peaks of 20 at 2.9 eV and 2.6 at 6.4 eV.", "The index rises by 1.2021 from 656 to 486 nm, for an Abbe number of 1.7, which doesn't count, since the crystal absorbs at or near those wavelengths.", "Sunlight (AM1.5G) offers 30.5 mA/cm² above the band gap of 1.46 eV, of which a film 500 nm thick on a mirror, with no reflection at its front, absorbs 8.6 by direct transitions. With only the radiative loss of a perfect absorber with that gap, a film's efficiency would be 8.9%. With so indirect a gap a real film also absorbs with a phonon's help, as silicon does, and could be far more efficient. That is as uncertain as the absorption near the edge.", "The shift exceeds the gap that it corrects, so the strength of the absorption near the edge is uncertain."], "on_the_method": {"known_error": "In our test on pyrite, in which so large a shift was set by d levels, this method put the edge of absorption over 1 eV too high."}}, "run_times": {"this_property": ["HSE06 single point (10 atoms, 4×4×4 k-mesh): 11 s on 16 vCPUs (Intel Xeon).", "r²SCAN single point with independent-particle optics (10 atoms, 5×5×5 k-mesh, 96 bands, k·p interpolation between the k-points): 25 s on 4 vCPUs (Intel Xeon).", "r²SCAN single point with independent-particle optics (10 atoms, 5×5×5 k-mesh, 1 k-point for the optics, 20 empty bands): 10 s on 4 vCPUs (Intel Xeon).", "Together these used 5.3 vCPU-minutes."]}}